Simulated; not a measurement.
{"formula": "IrGe", "space_group": "Pnma", "property": "surface energy and work function", "of": {"face": "(0 0 1)", "termination": "Ge, with Ir at 0.83 Å beneath it as cut"}, "method": {"name": "r²SCAN on a slab", "program": "dft", "known_error": "In our r²SCAN tests, work functions were 0.2 eV too low on average and up to 0.7 (37 faces of 16 crystals), and five elements' mean surface energies within 21% of measurement; compounds' are untested."}, "notes": ["The surface stress is rough: in our test on one face of a metal, it went from 0.8 to 1.9 N/m with the mesh and the thickness.", "The cut breaks 20.1 Ir–Ge (2.49 to 2.55 Å) and 10.1 Ir–Ir (3.18 Å) bonds per nm², for the two new faces together.", "The slab is bare and stoichiometric. A learned potential (PET-OMat) chose its cut and starting positions, from which r²SCAN relaxed it. A reconstruction may have been missed, and no other thickness was tried.", "The values leave out spin–orbit coupling."], "caution": "The crystal's structure or ground state is in some doubt; see the notes after the results.", "values": {"surface_energy_J_per_m2": 1.62, "work_function_eV": 4.67, "tensile_surface_stress_averaged_over_directions_N_per_m": -0.7, "outer_atoms_move_out_from_slab_middle_A": {"Ge": -0.23}}, "structure": {"cell": {"a": 5.573, "b": 3.562, "c": 6.294}, "sites": [["Ir", "4c", 0.0014, 0.25, 0.2093], ["Ge", "4c", 0.193, 0.25, 0.5772]], "relaxed_in": "r²SCAN", "starting_structure": "a measured one from the Crystallography Open Database", "slab": {"atoms": 24, "thickness_A": 18.9, "surface_cell": {"a": 3.56, "b": 5.57, "gamma": 90.0}}}, "ground_state": {"method": "r²SCAN", "program": "dft", "energy_above_hull_meV_per_atom": 0, "magnetic_order": "none"}, "notes_on_the_results": {"notes": ["The remaining notes are on the crystal's structure and ground state.", "Learned potentials relaxed some other structures of this formula and put them higher, and DFT didn't calculate them, so one may still be lower."]}, "run_times": {"this_property": ["The learned potential PET-OMat, screening and relaxations of candidate slabs, 3 runs (at most 112 atoms): from 34 s (1 face) to 2.9 min (13 faces) on 16 vCPUs (AMD EPYC), summing to 4.1 min.", "r²SCAN relaxation in a fixed cell, 3 runs (cell with vacuum): from 1.7 min (24 atoms, 55 k-points, 6 steps) to 3.6 min (24 atoms, 77 k-points, 6 steps) on 16 vCPUs, summing to 7.9 min.", "r²SCAN single point, 6 runs: from 9 s (8 atoms, 1,760 k-points) to 43 s (32 atoms, 80 k-points, cell with vacuum) on 16 vCPUs (AMD EPYC), summing to 2.5 min.", "Together these used 3.9 vCPU-hours.", "These runs were for 3 cuts of its faces together."]}}